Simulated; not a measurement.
{"formula": "MgSiO3", "space_group": "R-3", "property": "point defect", "of": {"defect": "Li on Mg's site"}, "method": {"name": "DD-RSH-CAM supercell at one k-point, with the atoms held where r²SCAN left them after a search in PBEsol, and corrected for its size", "program": "VASP 6.6.1, with our DFT code for the band gap and the permittivities, and pydefect 0.10.1 for the correction", "known_error": "Four deep acceptors' levels were 0.4 to 1.2 eV deeper than measured."}, "notes": ["Charges from +3 to −1 were calculated, in a supercell of 80 atoms whose images lie 9.5 Å apart. There, at one mean-value k-point, away from Γ, VASP relaxed 18 defect structures with PBEsol, and then, with r²SCAN, the best at each charge that the defect held. A relaxation stops, often at its first step in the second functional, once it is predicted to gain under 4 meV more in the first or 8 meV in the second, and that gain is counted. One that runs out of steps may have up to 50 meV left. The size correction (after Kumagai and Oba) uses a static permittivity of 9.2 to 9.3 by axis.", "VASP then ran DD-RSH-CAM on four of the defect's structures and on the perfect cell, with the atoms held. Those are the states that were stable in r²SCAN or might become so, and the hybrid hasn't tested any other charge. The valence-band top is the perfect cell's highest level, moved by r²SCAN's step from its k-point to the true top, and the gap of 10.2 eV is DD-RSH-CAM's by our DFT code. DD-RSH-CAM's share of exact exchange falls from 100% at short range to 33% at long range, which is the inverse of the crystal's electronic permittivity, and is half way between at 0.3 Å.", "This Li has no valence electron left to give once the defect's charge is −1, so at +1 the further holes are on the host's atoms. Only the nearest neighbours are listed, so longer bonds may be left out.", "The remaining notes are on the crystal's structure and ground state.", "The gap in r²SCAN is typically 20 to 30% too narrow, by our tests."], "caution": "Some of these results are doubtful; see the notes after them.", "structure": {"cell": {"a": 4.731, "c": 13.562}, "sites": [["Mg", "6c", 0, 0, 0.1404], ["Si", "6c", 0, 0, 0.3422], ["O", "18f", 0.0113, 0.3807, 0.9264]], "relaxed_in": "r²SCAN", "starting_structure": "a calculated one from the Materials Project"}, "values": {"host_band_gap_eV": 10.2, "stable_charges": [1, 0, -1], "further_charges_may_be_stable": true, "transition_levels": [{"charges": "+1/0", "above_valence_band_eV": 2.08, "below_conduction_band_eV": 8.12}, {"charges": "0/-1", "above_valence_band_eV": 2.41, "below_conduction_band_eV": 7.79}]}, "ground_state": {"method": "r²SCAN", "program": "our DFT code", "energy_above_hull_meV_per_atom": 109, "magnetic_order": "none"}, "notes_on_the_results": {"notes": ["As the Fermi level rises through the gap, the defect's charge goes from +1 to 0, then −1. (+1/0) lies 2.08 eV above the valence-band top and 8.12 eV below the conduction-band bottom. (0/−1) lies 2.41 eV above the valence-band top and 7.79 eV below the conduction-band bottom.", "Counting from the valence-band top, the study from r²SCAN's energies, in HSE06's gap of 8.1 eV, has (0/−1) at 1.67 eV. That puts (0/−1) 6.46 eV below HSE06's conduction-band bottom. That study's energy at a charge of 0 isn't plain r²SCAN's, whose self-interaction tends to spread a carrier. The trapped hole's energy is taken from its orbital, as calculated in the same structure without that carrier.", "At a charge of −1, it has 6 O at 1.95 to 2.29 Å, where Mg had 6 O at 1.99 to 2.17 Å. At a charge of 0, with one unpaired electron and 81% of the atoms' spin on one O, it has 3 O at 1.86 to 1.92 Å, where Mg had 6 O at 1.99 to 2.17 Å (of which 3 O are now 2.39 to 2.57 Å away), and lies 0.3 Å off the site. At a charge of +1, it has 6 O at 1.94 to 2.27 Å, where Mg had 6 O at 1.99 to 2.17 Å, and one O atom has moved 0.9 Å off its site, and two O have formed a bond of 1.55 Å.", "At a charge of +1, DD-RSH-CAM leaves a force of 2.1 eV/Å, net of any in the perfect cell, on an atom, so that state might gain up to some tenths of an eV by relaxing. With self-interaction taken out, the study in r²SCAN traps a hole 1.67 eV from the valence-band top, at a charge of 0. Methods can differ by half an eV or more on such a carrier, even on one structure.", "No starting structure put a second hole into the first one's distortion, so a state with two may lie lower than any here, which would deepen its level or add one.", "In the study in r²SCAN, the last hole at a charge of +1 is bound hardly more deeply, if at all, than one that traps itself in the perfect crystal, which gains 0.93 eV with its self-interaction avoided. So it may belong or pass to the host, and that charge may not be stable. In our tests on nine oxides of Zn, Cd or main-group metals, DD-RSH-CAM's gap was always wider than the measured one, by 0.7 eV on average. So this gap may be too wide, and levels may lie nearer one edge or both than is given.", "The remaining notes are on the crystal's structure and ground state.", "The crystal lies 109 meV per atom above another structure of this formula, a measured one (COD 1548551) in space group P2_1/c."]}, "run_times": {"this_property": ["Our DFT code, r²SCAN DFPT permittivity and Born charges with their ground state (10 atoms, 100 k-points, further k-points of its own for the field's response): 3 s on 16 vCPUs (AMD EPYC).", "Our DFT code, RPA@r²SCAN dielectric matrix at one q-point with its ground state (10 atoms, 9 k-points, 786 empty bands, 150 eV screening cutoff): 12 s on 4 vCPUs (Intel Xeon).", "Our DFT code, DD-RSH-CAM single point (10 atoms, 4×4×4 k-mesh): 8 s on 16 vCPUs (AMD EPYC).", "Our DFT code, DD-RSH-CAM's screened stand-in single point with band energies (10 atoms, 4×4×4 k-mesh, bands at 1 k-point): 11 s on 16 vCPUs (AMD EPYC).", "Our DFT code, r²SCAN single point (10 atoms, 100 k-points): 5 s on 4 vCPUs (AMD EPYC).", "Our DFT code, HSE06 single point with band energies (10 atoms, 4×4×4 k-mesh, bands at 1 k-point): 11 s on 16 vCPUs (AMD EPYC).", "Our DFT code, r²SCAN single point with band energies (10 atoms, 6×6×6 k-mesh, bands at 4 k-points): 7 s on 4 vCPUs (AMD EPYC).", "Our DFT code, r²SCAN DFPT Γ-point phonons, permittivity and Born charges with their ground state (10 atoms, 100 k-points, further k-points of its own for the field's response): 11 s on 16 vCPUs (AMD EPYC).", "pydefect, finite-size charge corrections, 27 runs: 2 to 3 s each on 4 vCPUs (AMD EPYC), summing to 58 s.", "Its runs, timed or not, include those on the perfect crystal, and the semilocal search for the defect's structures."]}}